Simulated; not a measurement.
{"formula": "Li2CdGe", "space_group": "Fm-3m", "property": "Bader charges", "method": {"name": "r²SCAN, with Bader's analysis of the density", "program": "our DFT code", "known_error": "In our tests on over 100 crystals, our DFT code's and VASP's mean charges of an element differed by 0.01 e in the median, and by about 0.3 e at most, in perchlorates, where our DFT code's match a calculation with all the electrons."}, "notes": ["A Bader charge is not an oxidation state: in a salt it's usually smaller, and in an alloy it also counts how the atoms share the space.", "Our own script averages the atoms' charges, and gives any maximum of the density on a bond between two like atoms of a non-metal or metalloid to those atoms.", "Electrons between the atoms, as in an electride, count as an atom's unless the density has a maximum there.", "The remaining notes are on the crystal's structure and ground state.", "A real form can lie above another if it is made at high pressure or temperature. DFT can also misrank two forms, as r²SCAN puts rutile above anatase, and hcp Co above bcc."], "values": {"mean_charges_e": {"Li": 0.85, "Cd": -0.34, "Ge": -1.36}, "mean_basin_volumes_Å3": {"Li": 3.5, "Cd": 26.1, "Ge": 32.0}}, "structure": {"cell": {"a": 6.382}, "sites": [["Li", "8c", 0.25, 0.25, 0.25], ["Cd", "4a", 0, 0, 0], ["Ge", "4b", 0.5, 0.5, 0.5]], "relaxed_in": "r²SCAN", "starting_structure": "a calculated one from the Materials Project"}, "ground_state": {"method": "r²SCAN", "program": "our DFT code", "energy_above_hull_meV_per_atom": 77, "magnetic_order": "none"}, "notes_on_the_results": {"notes": ["The remaining notes are on the crystal's structure and ground state.", "The crystal lies 77 meV per atom above another structure of this formula, one built by analogy with a form of Li₂ZnGe, in space group P-3m1."]}, "run_times": {"this_property": ["Our DFT code, r²SCAN single point with Bader charges (4 atoms, 15×15×15 k-mesh): 6 s on 4 vCPUs (AMD EPYC)."]}}